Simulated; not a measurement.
{"material": "amorphous Si₆₅Ca₂₄Al₁₁ oxynitride with 37% N", "nominal_atomic_percent": {"Al": 4.51, "Ca": 9.84, "N": 21.83, "O": 37.17, "Si": 26.65}, "how_its_cells_were_made": "The learned potential PET-MAD-S 1.6 cooled 6 melts of about 100 atoms (starting temperature 3800 to 4300 K) at 84 to 94 K/ps, with its pressure corrected to DFT's, to 45% of their starting temperature, and then to 300 K in a few ps. VASP, in r²SCAN+rVV10 without spin, then relaxed each glass's atoms and volume at 0 K. Springs kept the hot anions from pairing. So fast a quench leaves more disorder than a real glass has, and the composition may really crystallise or unmix.", "cell": "Number 4 of 6. One cell's values scatter about the glass's.", "atoms_in_the_cell": {"Al": 5, "Ca": 10, "N": 21, "O": 36, "Si": 25}, "structure": {"method": "A learned potential's quench, last relaxed in r²SCAN+rVV10 by our DFT code.", "cubic_cell_side_angstrom": 10.754, "positions_angstrom": {"Al": [[10.1, 0.37, 8.46], [0.78, 8.0, 1.13], [9.17, 1.76, 0.28], [4.89, 3.23, 3.25], [0.42, 0.97, 5.5]], "Ca": [[5.97, 9.1, 4.21], [9.86, 8.54, 4.18], [4.22, 1.49, 9.36], [8.57, 4.95, 10.25], [2.45, 5.3, 1.63], [2.18, 0.85, 2.07], [3.68, 8.94, 10.03], [2.01, 3.43, 4.3], [4.44, 6.16, 7.37], [0.6, 3.18, 8.03]], "N": [[0.23, 1.5, 0.72], [1.95, 5.11, 8.64], [8.38, 5.62, 1.97], [8.27, 6.53, 6.42], [9.56, 2.02, 9.25], [3.86, 4.72, 3.36], [6.2, 10.61, 2.31], [2.37, 2.84, 10.18], [6.46, 5.88, 4.07], [0.63, 7.18, 10.27], [6.16, 4.65, 6.68], [1.96, 1.07, 4.51], [4.34, 3.71, 8.45], [2.27, 9.38, 5.92], [5.44, 7.24, 9.82], [8.51, 0.55, 7.44], [8.86, 0.07, 1.07], [6.33, 4.65, 10.66], [8.3, 4.3, 4.63], [0.8, 0.56, 7.31], [10.47, 9.87, 9.76]], "O": [[3.72, 5.29, 10.62], [10.72, 2.71, 5.21], [5.84, 1.93, 0.46], [3.36, 10.49, 8.33], [4.52, 0.02, 5.27], [10.11, 7.59, 2.03], [8.18, 7.32, 10.69], [5.2, 6.39, 1.68], [1.63, 8.71, 8.35], [4.26, 7.5, 3.69], [4.22, 1.84, 2.41], [9.92, 7.82, 8.03], [0.82, 9.73, 1.45], [2.5, 7.7, 1.61], [5.48, 1.77, 7.12], [2.73, 6.56, 6.08], [10.5, 5.06, 6.12], [1.52, 3.33, 2.05], [8.02, 9.09, 5.77], [8.23, 3.07, 0.78], [7.8, 8.52, 2.28], [3.99, 0.06, 0.54], [9.71, 0.03, 4.99], [5.83, 7.77, 6.27], [0.15, 7.46, 5.92], [8.95, 3.21, 6.97], [10.1, 5.47, 8.51], [6.99, 0.6, 5.19], [7.39, 8.43, 8.35], [1.59, 7.77, 3.96], [3.19, 9.76, 3.32], [6.49, 3.64, 2.49], [5.18, 2.57, 4.78], [0.28, 4.45, 10.75], [7.03, 2.86, 8.63], [6.77, 9.47, 10.68]], "Si": [[9.58, 3.81, 5.6], [7.32, 7.93, 6.81], [8.57, 7.2, 1.58], [9.93, 6.45, 6.99], [5.11, 0.8, 1.49], [1.08, 2.97, 0.5], [4.94, 6.01, 3.27], [0.2, 8.39, 9.11], [6.64, 3.33, 0.8], [7.19, 5.34, 5.61], [1.76, 7.71, 5.66], [10.48, 10.59, 0.57], [5.75, 3.39, 7.66], [7.57, 4.88, 3.17], [3.12, 4.21, 9.44], [2.03, 10.1, 7.51], [5.54, 1.27, 5.59], [8.33, 10.73, 5.9], [2.91, 8.18, 3.11], [5.26, 5.89, 0.1], [2.94, 10.52, 4.82], [8.37, 2.14, 8.06], [7.43, 9.96, 1.38], [6.91, 8.07, 9.86], [0.67, 5.62, 9.54]]}}, "density": {"method": "The volume that VASP's r²SCAN+rVV10 gave after the learned potential's quench.", "known_error": "It was 4% from the measured density (root mean square) in 45 oxide glasses and dense films.", "g_per_cm3": 2.81}, "thermal_conductivity": {"method": "Calculated by the harmonic theory of Allen and Feldman, in r²SCAN+rVV10 without spin, by our plane-wave PAW DFT code. That relaxed the cell's atoms again at its volume, to 0.003 eV/Å, and found its force constants by perturbation theory, at 500 eV and Γ. They were interpolated to 4×4×4 wavevectors, with the long-ranged forces of the Born charges. A mode's diffusivity sums its couplings to the others by the heat flux, and we gave that sum's delta function a Gaussian's standard deviation of 1.5 meV, which is four spacings of the lower half of the modes. The modes have Bose–Einstein statistics, and the structure is frozen at every temperature. Anharmonicity, the long free paths of sound waves, any electrons' heat and a film's interfaces are left out.", "known_error": "It usually reads low, and it failed its check on films. For about 55 bulk oxide glasses at room temperature, it gave a median 0.8 of the measured value, and 0.65 to 1.1 for eight in ten. About a quarter of those were measured as diffusivities, which we multiplied by our own heat capacities. For 19 oxide and nitride films the median was 0.8 too, but that range was 0.5 to 1.6, and it predicted the changes between one laboratory's films no better than assuming none. In–Zn and In–Ga–Zn oxides read 0.45 to 0.75, and no oxide of Hf or Zr could be checked. Other temperatures are nearly unchecked, and the cold values can be much lower still, as Si₃N₄'s was at 100 K.", "at_300_k_w_per_m_k": 0.999, "along_x_y_and_z_at_300_k_w_per_m_k": [0.999, 1.1, 0.897], "by_temperature_w_per_m_k": {"100 K": 0.459, "150 K": 0.667, "200 K": 0.814, "250 K": 0.921, "300 K": 0.999, "400 K": 1.1, "500 K": 1.17, "600 K": 1.21}}, "dielectric_response": {"method": "Perturbation theory in r²SCAN+rVV10 by our DFT code, on a shifted 2×2×2 mesh, with the ions' part from the harmonic modes at Γ. One soft mode can dominate that part in a cell.", "known_error": "These weren't themselves checked against measurements. In 356 oxide cells both constants were a median 2% above those of a method in VASP, whose static constant erred by about 25% against measured oxides. That one was 1.6 to 1.8 times too high for five of nine films with much La or Zr, and only 0.4 to 0.6 of the four highest measured constants, those of Nb₂O₅, SrTa₂O₆, LaLuO₃ and a bismuth borate.", "electronic_dielectric_constant": 3.08, "static_dielectric_constant": 8.23, "mean_born_charges_e": {"Al": 2.54, "Ca": 2.39, "N": -2.23, "O": -1.91, "Si": 3.17}}, "run_times": ["r²SCAN+rVV10 relaxation, perturbation theory with a field and Allen–Feldman sums in our DFT code (97 atoms): 324 s on 16 vCPUs (AMD EPYC)."]}